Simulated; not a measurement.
{"material": "GaN with Zn on 8.33% of the cation sites and Ti on 8.33% of the cation sites, as a (0001) film at 0% biaxial strain", "series": ["GaN with 4 X on cation sites and 4 Ti on cation sites, in a cell of 48 formula units, as a film at 0% strain: the element X changes", "GaN with 4 Zn on cation sites and 4 X on cation sites, in a cell of 48 formula units, as a film at 0% strain: the element X changes", "GaN with n Zn on cation sites and n Ti on cation sites, in a cell of 48 formula units, as a film at 0% strain: the number n changes", "GaN with 4 Zn on cation sites and 4 Ti on cation sites, in a cell of 48 formula units, as a film: the strain changes"], "method": "Plane-wave PAW DFT in our DFT code, with static nuclei, in a neutral periodic cell of 48 formula units, Ga40Zn4Ti4N48. Structures were searched with the learned potential PET-MAD, which also proposed the steps, and relaxed on r²SCAN+rVV10's forces at the k-point (¼, ¼, ¼). Values in r²SCAN, PBEsol and LDA are each relaxed again in that functional, on its own lattice, and HSE06's are single points on the r²SCAN+rVV10 structures. Energies, gaps and charges are taken on four k-points that include Γ, after a search for lower electronic states, which also tries spin in the main method, and in the others if the gap is narrow. A gap is between the last filled and the first empty level there, a defect's included. The smooth cutoff is centred at 570 eV, or 510 eV in HSE06. The film is a bulk cell with no surfaces, whose plane is held at this strain from the same composition's stress-free wurtzite phase (positive is tensile). Its height is free. The cations are in one fixed quasi-random arrangement. Coordinations are Hoppe's effective ones, with their weighted bond lengths. The layered structure is the wurtzite's own cell, relaxed with each column's mean buckling held at zero, so it needn't be a minimum. Two cells' levels are lined up by the mean electrostatic potential at their N atoms. There is no vibrational, surface or interface energy.", "known_errors": ["The checks against measurements give mean differences, for r²SCAN+rVV10 unless another method is named. Our marks were set beforehand. A value's is in brackets, and changes between compositions or stresses have to be within 50% of their size, with 80% going the right way.", "The lattice constant a, against AlScN and GaScN films: 0.8% off on 13 values (mark 1%); the changes are 31% off; 9 of 9 go the right way. This met our marks.", "The ratio c/a, against AlScN, AlBN, GaScN and ZnMgO films: 0.9% off on 20 values (mark 1.5%); the changes are 33% off; 12 of 12 go the right way. This met our marks.", "The HSE06 gap, against AlScN, AlBN, AlYN and ZnMgO films: 12% off on 13 values (mark 10%); the changes are 39% off; 7 of 8 go the right way. This missed our marks.", "The dopant's share past which rock salt is lower than wurtzite, against where it first appears in films: 33% off on 4 values (mark 25%). This missed our marks. It's 49% against 35 to 40% in AlScN, 37% against 58% in ZnMgO, and 19% against 30% in AlCrN.", "Other dopants weren't checked, nor the effects of vacancies or strain.", "VASP's r²SCAN+rVV10 differs by 1% on 7 energies (of 339 meV per formula unit on average).", "In undoped crystals, on 33 energies (of 350 meV per formula unit on average), the differences from the RPA are 3% for r²SCAN+rVV10, 5% for r²SCAN, 9% for PBEsol, 6% for LDA and 4% for HSE06.", "A doped cell's stress-free phases are searched twice, the second time harder. So a lower form may remain.", "Another quasi-random arrangement of the dopants changed 36 energies between phases by 5% on average, and 27 meV per formula unit at most."], "energy_over_the_wurtzite_phase_meV_per_formula_unit": {"layered hexagonal (held flat)": {"r²SCAN+rVV10": 466.4, "r²SCAN": 463.0, "PBEsol": 441.0, "LDA": 462.1, "HSE06": 471.7, "methods_agree_on_the_sign": "yes"}}, "lowest_of_these": {"r²SCAN+rVV10": "wurtzite", "r²SCAN": "wurtzite", "PBEsol": "wurtzite", "LDA": "wurtzite", "HSE06": "wurtzite"}, "changes": {"from": "GaN with Zn on 8.33% of the cation sites and Ti on 8.33% of the cation sites, stress-free", "the layered hexagonal (held flat) phase's energy over the wurtzite phase's, in meV per formula unit": {"r²SCAN+rVV10": 93.0, "r²SCAN": 82.2, "PBEsol": 88.1, "LDA": 96.7, "HSE06": 94.6, "methods_agree_on_the_sign": "yes"}, "the wurtzite phase's gap, in eV": {"r²SCAN+rVV10": 0.0, "r²SCAN": 0.0, "PBEsol": 0.0, "LDA": 0.0, "HSE06": 0.0, "methods_agree_on_the_sign": "too close to tell"}, "the wurtzite phase's last filled and first empty levels, in eV": {"HSE06": [0.0, 0.0]}}, "phases": {"wurtzite": {"search": "PET-MAD relaxed 17 starts, of which 17 kept this phase, and r²SCAN+rVV10 refined 1.", "r²SCAN+rVV10": {"a_A": 3.196, "c_A": 5.174, "c_over_a": 1.619, "mean_u": 0.3782, "least_and_most_buckling_of_a_column_A": [0.59, 0.67], "volume_per_cation_site_A3": 22.88, "by_element": {"Ga": {"coordination": 4.0, "bond_A": 1.944, "bader_charge_e": 1.67}, "Zn": {"coordination": 4.0, "bond_A": 2.022, "bader_charge_e": 1.12}, "Ti": {"coordination": 4.0, "bond_A": 1.927, "bader_charge_e": 2.04}, "N": {"coordination": 4.0, "bond_A": 1.948, "bader_charge_e": -1.65}}, "mean_stress_in_the_plane_GPa": 0.0}, "r²SCAN": {"a_A": 3.203, "c_A": 5.185}, "PBEsol": {"a_A": 3.199, "c_A": 5.183}, "LDA": {"a_A": 3.169, "c_A": 5.137}, "gap_eV": {"r²SCAN+rVV10": 1.88, "r²SCAN": 1.9, "PBEsol": 1.61, "LDA": 1.56, "HSE06": 2.79}}, "layered hexagonal (held flat)": {"r²SCAN+rVV10": {"a_A": 3.196, "c_A": 4.954, "c_over_a": 1.55, "mean_u": 0.5, "least_and_most_buckling_of_a_column_A": [0.0, 0.0], "volume_per_cation_site_A3": 21.91, "by_element": {"Ga": {"coordination": 3.1, "bond_A": 1.853, "bader_charge_e": 1.7}, "Zn": {"coordination": 3.0, "bond_A": 1.896, "bader_charge_e": 1.12}, "Ti": {"coordination": 3.6, "bond_A": 1.896, "bader_charge_e": 2.06}, "N": {"coordination": 3.1, "bond_A": 1.861, "bader_charge_e": -1.68}}, "mean_stress_in_the_plane_GPa": -18.9}, "r²SCAN": {"a_A": 3.203, "c_A": 5.002}, "PBEsol": {"a_A": 3.199, "c_A": 4.97}, "LDA": {"a_A": 3.169, "c_A": 4.915}, "gap_eV": {"r²SCAN+rVV10": 2.01, "r²SCAN": 2.0, "PBEsol": 1.67, "LDA": 1.72, "HSE06": 2.94}, "last_filled_and_first_empty_levels'_shifts_from_the_wurtzite_phase_eV": {"HSE06": [0.27, 0.42]}}}, "r²SCAN+rVV10_structure_of_the_wurtzite_phase": {"cell_A": [[9.587, 0.0, 0.0], [0.0, 11.07, 0.0], [0.0, 0.0, 10.347]], "fractional_positions": {"Ga": "0.9986 0.9990 0.9986; 0.1674 0.2483 0.9985; 0.0023 0.1645 0.2512; 0.1656 0.4121 0.2515; 0.0015 0.9991 0.5020; 0.1682 0.2455 0.5030; 0.9997 0.1661 0.7505; 0.1666 0.4147 0.7491; 0.0015 0.5001 0.9960; 0.1665 0.7513 0.9956; 0.0000 0.6677 0.2534; 0.1664 0.9206 0.2524; 0.9997 0.5009 0.5043; 0.1628 0.7553 0.5039; 0.0009 0.6678 0.7495; 0.1675 0.9174 0.7506; 0.3348 0.9991 0.9976; 0.5010 0.2498 0.9980; 0.3335 0.1659 0.2513; 0.4985 0.4112 0.2513; 0.4991 0.2452 0.5040; 0.3351 0.1640 0.7504; 0.3335 0.4994 0.9970; 0.4986 0.7517 0.9920; 0.5012 0.9242 0.2530; 0.5017 0.7562 0.5028; 0.4990 0.9172 0.7503; 0.8317 0.2482 0.9960; 0.6646 0.1639 0.2516; 0.6661 0.9994 0.5021; 0.8335 0.2460 0.5025; 0.6649 0.1664 0.7511; 0.8323 0.4165 0.7502; 0.6641 0.4993 0.9926; 0.8344 0.7523 0.9956; 0.8326 0.9216 0.2525; 0.6679 0.4994 0.5038; 0.8357 0.7527 0.5027; 0.6667 0.6674 0.7482; 0.8336 0.9175 0.7511", "Zn": "0.3328 0.0007 0.5030; 0.5005 0.4147 0.7499; 0.3337 0.6684 0.7504; 0.6668 0.0002 0.9987", "Ti": "0.3318 0.6679 0.2447; 0.3328 0.4994 0.4997; 0.8345 0.4150 0.2479; 0.6681 0.6685 0.2478", "N": "0.9994 0.0004 0.1881; 0.1659 0.2496 0.1879; 0.0001 0.1665 0.4388; 0.1649 0.4166 0.4399; 0.9998 0.0014 0.6894; 0.1661 0.2488 0.6903; 0.9996 0.1670 0.9398; 0.1669 0.4160 0.9392; 0.9996 0.4994 0.1898; 0.1656 0.7495 0.1901; 0.9990 0.6649 0.4394; 0.1606 0.9146 0.4360; 0.9997 0.4993 0.6905; 0.1609 0.7529 0.6881; 0.0003 0.6655 0.9402; 0.1656 0.9169 0.9411; 0.3330 0.9999 0.1880; 0.5007 0.2491 0.1889; 0.3330 0.1733 0.4356; 0.5023 0.4171 0.4395; 0.3323 0.9990 0.6959; 0.4996 0.2440 0.6878; 0.3334 0.1671 0.9405; 0.4980 0.4176 0.9466; 0.3317 0.4999 0.1946; 0.5009 0.7499 0.1909; 0.3328 0.6683 0.4322; 0.5053 0.9152 0.4369; 0.3261 0.4969 0.6761; 0.5061 0.7517 0.6862; 0.3320 0.6651 0.9489; 0.4954 0.9137 0.9378; 0.6679 0.0008 0.1940; 0.8339 0.2516 0.1902; 0.6676 0.1672 0.4393; 0.8348 0.4154 0.4336; 0.6682 0.0000 0.6895; 0.8339 0.2509 0.6890; 0.6667 0.1729 0.9372; 0.8340 0.4177 0.9412; 0.6674 0.5005 0.1910; 0.8333 0.7502 0.1899; 0.6688 0.6657 0.4322; 0.8343 0.9168 0.4403; 0.6730 0.5030 0.6871; 0.8341 0.7501 0.6890; 0.6672 0.6666 0.9405; 0.8391 0.9137 0.9370"}}, "run_times": ["one phase's search with PET-MAD, and its r²SCAN+rVV10 relaxations in our DFT code (96 atoms): 126 s on 4 vCPUs (AMD EPYC).", "one phase's search with PET-MAD, and its r²SCAN+rVV10 relaxations in our DFT code (96 atoms): 123 s on 8 vCPUs (AMD EPYC).", "one phase's r²SCAN+rVV10 relaxations in our DFT code as a clamped film, with starts and steps from PET-MAD (96 atoms): 77 s on 8 vCPUs (AMD EPYC).", "one route's r²SCAN+rVV10 relaxations and elastic bands in our DFT code, with starts and steps from PET-MAD (96 atoms): 1,076 s on 8 vCPUs (AMD EPYC 9755).", "r²SCAN+rVV10 single points in our DFT code, with a search for lower electronic states and Bader charges (96 atoms): 677 s on 8 vCPUs (AMD EPYC 9755).", "the phases, bands and saddle relaxed again in r²SCAN, in our DFT code, with steps from PET-MAD (96 atoms): 597 s on 8 vCPUs (AMD EPYC 9755).", "r²SCAN single points in our DFT code, with a search for lower electronic states (96 atoms): 412 s on 8 vCPUs (AMD EPYC 9755).", "the phases, bands and saddle relaxed again in PBEsol, in our DFT code, with steps from PET-MAD (96 atoms): 465 s on 8 vCPUs (AMD EPYC 9755).", "PBEsol single points in our DFT code, with a search for lower electronic states (96 atoms): 84 s on 8 vCPUs (AMD EPYC 9755).", "the phases, bands and saddle relaxed again in LDA, in our DFT code, with steps from PET-MAD (96 atoms): 379 s on 8 vCPUs (AMD EPYC 9755).", "LDA single points in our DFT code, with a search for lower electronic states (96 atoms): 83 s on 8 vCPUs (AMD EPYC 9755).", "HSE06 single points in our DFT code, with a search for lower electronic states (96 atoms): 32 s on one H100."]}